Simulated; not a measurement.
{"formula": "LiFe(HPO3)2", "space_group": "I-42d", "property": "Bader charges", "method": {"name": "r²SCAN+U (U = 2.5 eV on Fe), with Bader's analysis of the density", "program": "our DFT code", "known_error": "In our tests on over 100 crystals, our DFT code's and VASP's mean charges of an element differed by 0.01 e in the median, and by about 0.3 e at most, in perchlorates, where our DFT code's match a calculation with all the electrons."}, "notes": ["A Bader charge is not an oxidation state: in a salt it's usually smaller, and in an alloy it also counts how the atoms share the space.", "Our own script averages the atoms' charges, and gives any maximum of the density on a bond between two like atoms of a non-metal or metalloid to those atoms.", "The remaining notes are on the crystal's structure and ground state.", "In our tests on oxides, the gap in r²SCAN with a U missed measured ones by 0.5 eV on average, and was about as often too wide as too narrow.", "r²SCAN+U can choose the wrong magnetic order, or give one to a crystal that really has none."], "values": {"mean_charges_e": {"Li": 0.91, "Fe": 2.06, "H": -0.57, "P": 3.67, "O": -1.53}, "mean_basin_volumes_Å3": {"Li": 3.2, "Fe": 7.5, "H": 10.5, "P": 3.7, "O": 16.2}}, "structure": {"cell": {"a": 10.606, "c": 9.981}, "sites": [["Li", "8d", 0.0619, 0.25, 0.125], ["Fe", "8d", 0.7823, 0.25, 0.125], ["H", "16e", 0.0682, 0.6195, 0.8382], ["P", "16e", 0.0534, 0.7499, 0.8486], ["O", "16e", 0.0725, 0.7121, 0.2541], ["O", "16e", 0.0777, 0.2158, 0.7999], ["O", "16e", 0.1563, 0.688, 0.4875]], "relaxed_in": "r²SCAN+U (U = 2.5 eV on Fe)", "starting_structure": "a measured one from the Crystallography Open Database"}, "ground_state": {"method": "r²SCAN+U", "program": "our DFT code", "energy_above_hull_meV_per_atom": 43, "magnetic_order": "antiferromagnetic"}, "notes_on_the_results": {"notes": ["The basins leave out 3% of the cell, where the density is under 0.001 electrons per bohr³."]}, "run_times": {"this_property": ["Our DFT code, r²SCAN+U single point with Bader charges (48 atoms, 4×4×4 k-mesh, spin-polarised): 88 s on 16 vCPUs (AMD EPYC)."]}}